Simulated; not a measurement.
{"material": "amorphous SiO₂/largely crystalline HfO₂ with an oxide layer of 75% Ba and 25% Gd", "family": "dipole layers between amorphous silica and largely crystalline hafnia", "design": {"dopant": "Gd", "codopant": "Ba", "share": 75}, "added_cations_1e14_per_cm2": {"Ba": 5.44, "Gd": 1.81}, "method": "Learned potentials made this structure. NEP89 quenched the two films, and PET-MAD relaxed them, and then, with every mass set to 25 u, melted the middle of the stack at 5000 K, held it at 3200 K for 4.5 ps, cooled it to 1400 K in 9 ps and then to 100 K, and relaxed it. r²SCAN in VASP at 420 eV (PAW, Γ point, dipole correction) then relaxed it for up to 12 steps, towards 0.12 eV/Å. Atoms tagged 0 stayed where the potentials put them, and those tagged 2 moved as one body. A threshold shift is the vacuum step of a blank, which is the same stack with a layer of HfO₂, less this stack's. The learned potential is poor for open 4f shells, so it melted Y in place of Gd, and only the DFT relaxation tells the two apart. There Gd is trivalent, with its 4f electrons held in the core, so their levels are left out of the gap. Our DFT code has no PAW file of Eu, Gd or Yb with 4f in the core, so VASP calculated these cells. The undoped ones are our DFT code's.", "check_against_measurements": "This method missed its check: for six elements, differences between mean shifts were 0.32 V off, where 0.25 was allowed and predicting no change gives 0.44. That supports a large change's direction, and not its size. The other quantities are unchecked. No measured shift was compared for Ba. Measured with Gd alone, in other stacks: about −0.35 V from a cap of unknown dose, though +0.11 V without the gate's silicon overlayer (Caraveo-Frescas et al., Applied Physics Letters, 2012).", "limits": "There is no silicon channel, gate metal or fixed charge, and the layer was put at the interface by hand. The potentials have no explicit long-range electrostatics. PET-MAD's energies favour large dipoles more than r²SCAN's do, so it probably exaggerates differences between layers. The slab's free faces can set its gap. The melt's height is fixed by an assumed volume for each oxide, which the added thickness mostly repeats.", "note": "This is one small glass. Its step scatters from glass to glass by 0.6 to 1.2 V, depending on the layer, so only the mean of many is a prediction. A state's shares are of its weight inside VASP's PAW spheres, and another division would give other shares.", "zero_of_the_shifts": "The blank only adds HfO₂ to HfO₂, which should shift nothing, yet its vacuum step lies 0.26 ± 0.05 V from that of the stack with no layer, for an unknown cause. So the zero of these shifts is unsure by about that much, and those from the blank were mostly more negative than the measured ones.", "threshold_shift_of_all_cells_V": {"mean": -1.005, "standard_error": 0.079, "cells": 126, "mean_from_the_stack_with_no_layer": -0.74}, "r2SCAN": {"vacuum_step_hafnia_less_silica_eV": -0.65, "slab_gap_eV": 4.309, "highest_filled_state_shares": {"Si": 0.0, "O": 0.94, "Hf": 0.06, "Ba": 0.0, "Gd": 0.0}, "lowest_empty_state_shares": {"Si": 0.04, "O": 0.27, "Hf": 0.19, "Ba": 0.13, "Gd": 0.37}, "threshold_shift_V": -0.858, "largest_force_left_eV_per_angstrom": 0.125, "dopants": {"Ba": {"effective_coordination_number": 5.56, "oxygen_bond_angstrom": 2.669, "share_of_its_oxygens_on_Si": 0.52, "share_of_its_oxygens_on_Hf": 0.52}, "Gd": {"effective_coordination_number": 5.15, "oxygen_bond_angstrom": 2.279, "share_of_its_oxygens_on_Si": 0.73, "share_of_its_oxygens_on_Hf": 0.27}}, "Si_O_Si_bridges": 42, "oxygens_on_one_Si": 12, "O_O_bonds": 0}, "structure_from_the_learned_potentials": {"cell_angstrom": [10.5, 10.5, 30.0], "elements": "Si O O O O O O Si O Si O O Si O Si Si O O O O O O O Si O Si Si Si O Si O O Si O Si O O O Si Si O O O O O O Si Si O O O O O O Si Si O O O O O Si Si O O O O Si O Si O Si O Hf Hf O Hf Hf Hf O O Hf Hf O O Hf Hf O Hf O O O O O O O Hf O Hf Hf O O O Hf O O O O O O Hf O O Hf O O O Hf O O O Hf O O O Hf O Hf O O O O O O O Hf Hf O Hf Hf O O O O O Ba Ba O O O Ba O Gd O Ba O O Ba Gd O Ba", "tags": "00010101010100010110011010101001110000010110100111100011001011001011111012222121222122121121212221111221221122111111122222211221112121211221211111111111111111111", "positions_angstrom": [[4.192, 7.309, 6.447], [10.113, 2.678, 7.123], [5.676, 0.878, 5.325], [4.227, 4.749, 12.328], [7.445, 2.252, 6.83], [3.183, 7.272, 11.943], [2.158, 2.069, 6.602], [5.556, 9.986, 11.019], [2.629, 6.923, 6.22], [1.266, 1.87, 12.947], [1.363, 6.406, 8.548], [2.548, 5.061, 10.528], [7.486, 5.762, 8.781], [6.693, 7.176, 8.668], [5.198, 10.013, 6.144], [8.044, 0.362, 9.888], [8.448, 8.192, 6.58], [7.741, 5.544, 10.32], [8.71, 0.1, 11.355], [10.499, 6.681, 6.18], [5.989, 3.708, 5.457], [4.184, 2.599, 10.792], [8.727, 8.86, 13.478], [3.377, 1.341, 7.397], [1.331, 8.168, 14.117], [1.363, 6.176, 6.92], [9.859, 5.268, 16.148], [5.959, 2.256, 6.207], [5.164, 2.712, 13.439], [1.162, 3.162, 7.283], [6.44, 9.789, 7.165], [8.859, 4.601, 12.377], [1.38, 4.927, 9.485], [0.49, 0.655, 13.665], [8.837, 1.728, 7.428], [5.156, 6.067, 6.088], [8.263, 9.516, 8.984], [6.666, 4.734, 7.827], [5.213, 7.354, 9.285], [10.416, 4.606, 11.972], [4.788, 8.552, 5.541], [6.55, 3.655, 11.464], [4.828, 6.064, 10.15], [4.737, 2.256, 7.307], [6.443, 0.537, 10.135], [1.644, 3.34, 8.839], [6.424, 5.077, 6.233], [7.992, 10.145, 12.798], [8.149, 0.721, 13.974], [2.317, 2.462, 14.004], [0.395, 3.147, 12.428], [8.926, 6.031, 8.098], [8.643, 1.626, 9.035], [3.774, 10.405, 6.813], [5.052, 3.33, 11.976], [7.386, 5.032, 11.795], [4.245, 7.67, 8.045], [7.83, 5.786, 5.733], [5.354, 8.597, 10.28], [1.404, 4.589, 6.597], [0.682, 5.847, 12.705], [1.181, 6.556, 14.105], [8.938, 6.659, 6.587], [8.978, 0.225, 6.815], [10.422, 6.453, 15.165], [2.813, 1.052, 8.894], [0.023, 4.842, 10.362], [3.22, 1.331, 10.498], [1.901, 1.305, 11.474], [3.669, 5.931, 11.307], [6.731, 5.903, 12.934], [8.029, 9.513, 7.373], [5.462, 3.384, 18.998], [9.504, 1.498, 24.248], [4.256, 9.332, 23.147], [0.757, 7.892, 24.672], [6.005, 1.496, 24.249], [0.867, 4.916, 19.313], [9.504, 6.748, 24.247], [4.247, 3.688, 21.096], [2.506, 8.215, 22.855], [7.754, 9.334, 23.15], [2.505, 6.744, 24.244], [4.214, 6.492, 20.922], [0.751, 5.452, 24.614], [0.755, 4.081, 23.146], [9.39, 7.691, 20.732], [7.75, 5.454, 24.621], [2.461, 2.236, 20.598], [0.788, 8.998, 21.02], [7.756, 2.646, 24.674], [8.081, 9.676, 16.786], [6.005, 2.967, 22.859], [0.555, 10.199, 17.129], [7.756, 7.896, 24.675], [4.254, 7.893, 24.673], [7.753, 4.084, 23.149], [2.375, 0.92, 18.986], [7.799, 9.901, 18.704], [5.882, 2.297, 20.687], [6.395, 0.96, 19.24], [2.505, 2.964, 22.854], [4.253, 2.643, 24.673], [4.198, 10.173, 19.236], [7.75, 0.205, 24.623], [9.493, 0.245, 22.664], [7.071, 2.508, 16.691], [4.202, 1.157, 20.665], [0.757, 2.643, 24.672], [2.5, 0.24, 22.662], [2.485, 7.616, 20.625], [9.251, 0.763, 19.339], [4.22, 8.951, 21.001], [4.17, 5.038, 19.506], [0.042, 5.687, 17.613], [4.076, 3.224, 16.436], [7.734, 3.137, 20.974], [0.755, 9.331, 23.146], [9.503, 8.219, 22.859], [6.0, 0.244, 22.663], [0.751, 0.202, 24.616], [4.255, 4.082, 23.146], [2.501, 5.49, 22.662], [7.852, 6.515, 20.382], [4.522, 0.278, 17.363], [6.005, 6.745, 24.248], [5.999, 5.493, 22.661], [6.032, 7.51, 20.468], [9.934, 3.472, 19.008], [9.551, 8.685, 19.023], [4.255, 0.202, 24.618], [5.96, 8.867, 18.981], [6.006, 8.218, 22.86], [0.755, 1.196, 20.788], [9.492, 5.494, 22.662], [5.389, 2.088, 17.395], [9.623, 2.367, 20.597], [9.504, 2.969, 22.859], [2.505, 1.495, 24.246], [0.63, 10.222, 19.232], [4.254, 5.451, 24.617], [2.443, 5.808, 14.787], [7.736, 9.02, 20.998], [0.795, 3.726, 21.082], [6.4, 9.799, 12.413], [7.7, 4.68, 18.408], [7.841, 3.149, 14.461], [10.24, 3.773, 15.739], [8.251, 5.539, 16.096], [2.512, 8.886, 19.039], [1.891, 7.756, 16.815], [4.035, 0.048, 11.121], [3.662, 3.995, 14.486], [2.482, 3.644, 19.086], [7.03, 7.439, 14.84], [0.588, 6.503, 20.52], [2.571, 6.201, 18.969], [1.35, 9.004, 11.814], [9.672, 10.06, 15.228], [5.656, 6.166, 18.9], [1.582, 2.146, 16.677]]}, "structure_after_r2SCAN": {"cell_angstrom": [10.5, 10.5, 30.0], "elements": "Si O O O O O O Si O Si O O Si O Si Si O O O O O O O Si O Si Si Si O Si O O Si O Si O O O Si Si O O O O O O Si Si O O O O O O Si Si O O O O O Si Si O O O O Si O Si O Si O Hf Hf O Hf Hf Hf O O Hf Hf O O Hf Hf O Hf O O O O O O O Hf O Hf Hf O O O Hf O O O O O O Hf O O Hf O O O Hf O O O Hf O O O Hf O Hf O O O O O O O Hf Hf O Hf Hf O O O O O Ba Ba O O O Ba O Gd O Ba O O Ba Gd O Ba", "tags": "00010101010100010110011010101001110000010110100111100011001011001011111012222121222122121121212221111221221122111111122222211221112121211221211111111111111111111", "positions_angstrom": [[4.192, 7.309, 6.447], [10.113, 2.678, 7.123], [5.676, 0.878, 5.325], [4.131, 4.741, 12.338], [7.445, 2.252, 6.83], [3.101, 7.281, 11.969], [2.158, 2.069, 6.602], [5.518, 10.002, 10.979], [2.629, 6.923, 6.22], [1.131, 1.729, 12.858], [1.363, 6.406, 8.548], [2.469, 5.105, 10.548], [7.486, 5.762, 8.781], [6.693, 7.176, 8.668], [5.198, 10.013, 6.144], [8.021, 0.366, 9.881], [8.448, 8.192, 6.58], [7.709, 5.494, 10.306], [8.668, 0.067, 11.342], [10.499, 6.681, 6.18], [5.989, 3.708, 5.457], [4.029, 2.624, 10.779], [8.652, 8.546, 13.197], [3.377, 1.341, 7.397], [0.909, 7.974, 14.124], [1.363, 6.176, 6.92], [9.625, 4.79, 15.962], [5.959, 2.256, 6.207], [5.031, 2.632, 13.377], [1.162, 3.162, 7.283], [6.44, 9.789, 7.165], [8.723, 4.478, 12.355], [1.336, 4.913, 9.484], [0.474, 0.441, 13.583], [8.837, 1.728, 7.428], [5.156, 6.067, 6.088], [8.263, 9.516, 8.984], [6.666, 4.734, 7.827], [5.213, 7.354, 9.285], [10.263, 4.44, 11.888], [4.788, 8.552, 5.541], [6.422, 3.617, 11.414], [4.776, 6.092, 10.172], [4.737, 2.256, 7.307], [6.415, 0.55, 10.093], [1.644, 3.34, 8.839], [6.424, 5.077, 6.233], [7.953, 9.92, 12.715], [8.163, 0.368, 13.988], [2.18, 2.374, 13.88], [0.193, 2.947, 12.306], [8.926, 6.031, 8.098], [8.643, 1.626, 9.035], [3.774, 10.405, 6.813], [4.925, 3.326, 11.946], [7.281, 4.978, 11.76], [4.245, 7.67, 8.045], [7.83, 5.786, 5.733], [5.31, 8.63, 10.222], [1.404, 4.589, 6.597], [0.552, 5.678, 12.597], [0.906, 6.35, 14.035], [8.938, 6.659, 6.587], [8.978, 0.225, 6.815], [10.136, 6.069, 15.046], [2.813, 1.052, 8.894], [-0.062, 4.733, 10.289], [3.149, 1.302, 10.496], [1.796, 1.187, 11.403], [3.61, 5.947, 11.329], [6.584, 5.889, 12.825], [8.029, 9.513, 7.373], [5.191, 2.846, 18.82], [9.16, 0.865, 23.999], [3.913, 8.698, 22.898], [0.414, 7.259, 24.423], [5.661, 0.863, 24.0], [0.544, 4.332, 19.126], [9.16, 6.114, 23.998], [3.904, 3.104, 20.862], [2.162, 7.581, 22.606], [7.41, 8.701, 22.902], [2.162, 6.111, 23.995], [3.898, 5.896, 20.692], [0.408, 4.818, 24.365], [0.412, 3.447, 22.897], [9.055, 7.109, 20.501], [7.406, 4.821, 24.372], [2.139, 1.664, 20.403], [0.444, 8.405, 20.809], [7.412, 2.013, 24.426], [7.87, 9.121, 16.613], [5.662, 2.333, 22.61], [0.33, 9.707, 17.023], [7.413, 7.262, 24.426], [3.911, 7.259, 24.424], [7.41, 3.451, 22.9], [2.048, 0.341, 18.854], [7.501, 9.341, 18.51], [5.563, 1.729, 20.468], [6.092, 0.425, 19.001], [2.162, 2.331, 22.605], [3.909, 2.01, 24.424], [3.871, 9.632, 19.038], [7.407, -0.428, 24.374], [9.15, -0.388, 22.415], [6.789, 2.043, 16.48], [3.895, 0.593, 20.461], [0.414, 2.009, 24.423], [2.157, -0.393, 22.413], [2.169, 7.011, 20.434], [8.914, 0.197, 19.172], [3.92, 8.355, 20.774], [3.852, 4.453, 19.272], [-0.265, 5.174, 17.457], [3.836, 2.876, 16.418], [7.407, 2.57, 20.752], [0.412, 8.697, 22.898], [9.16, 7.586, 22.61], [5.657, -0.39, 22.414], [0.408, -0.432, 24.367], [3.911, 3.448, 22.897], [2.158, 4.857, 22.413], [7.502, 5.965, 20.132], [4.137, -0.166, 17.184], [5.662, 6.111, 23.999], [5.656, 4.86, 22.412], [5.682, 6.948, 20.208], [9.615, 2.899, 18.79], [9.248, 8.136, 18.82], [3.912, -0.432, 24.37], [5.635, 8.338, 18.747], [5.662, 7.584, 22.611], [0.412, 0.645, 20.61], [9.149, 4.861, 22.413], [5.139, 1.583, 17.218], [9.284, 1.806, 20.376], [9.161, 2.335, 22.61], [2.162, 0.862, 23.997], [0.3, 9.684, 19.101], [3.911, 4.817, 24.368], [2.221, 5.683, 14.703], [7.402, 8.435, 20.759], [0.46, 3.149, 20.856], [6.346, 9.76, 12.356], [7.401, 4.147, 18.203], [7.659, 2.768, 14.281], [10.116, 3.349, 15.496], [8.012, 4.994, 15.89], [2.205, 8.334, 18.91], [1.519, 7.24, 16.801], [4.014, 0.07, 11.13], [3.524, 3.857, 14.521], [2.15, 3.061, 18.884], [7.017, 7.171, 14.856], [0.242, 5.928, 20.309], [2.232, 5.614, 18.8], [1.205, 8.895, 11.788], [9.684, 9.588, 15.063], [5.294, 5.625, 18.637], [1.441, 1.628, 16.497]]}, "run_times": ["melt and quench of 2 cells with the learned potential PET-MAD, 64 runs (161 atoms): 1,948 to 7,378 s each on 4 vCPUs (AMD EPYC, Intel Xeon).", "r²SCAN relaxation in VASP, 126 runs (161 atoms): 1,208 to 7,001 s each on 16 vCPUs (AMD EPYC, Intel Xeon).", "HSE06 single point in VASP, 4 runs (161 atoms): 1,937 to 2,268 s each on 16 vCPUs (AMD EPYC)."]}